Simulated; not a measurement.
{"material": "amorphous In₁₄Sn₈Se₇₈", "nominal_atomic_percent": {"In": 14.0, "Se": 78.0, "Sn": 8.0}, "how_its_cells_were_made": "A learned potential (a NEP) cooled 6 melts of about 100 atoms (starting temperature 1200 K) at 0.7 K/ps, under 0.3 GPa, and another, PET-MAD, annealed them. VASP, in r²SCAN+rVV10 without spin, then relaxed each glass's atoms and volume at 0 K. The melts were cooled under a load, which was chosen to bring six trial glasses near their measured densities. So fast a quench leaves more disorder than a real glass has, and the composition may really crystallise or unmix.", "cell": "Number 3 of 6. One cell's values scatter about the glass's.", "atoms_in_the_cell": {"In": 14, "Se": 78, "Sn": 8}, "structure": {"method": "A learned potential's quench, last relaxed in r²SCAN+rVV10 by our DFT code.", "cubic_cell_side_angstrom": 14.281, "positions_angstrom": {"In": [[9.21, 4.55, 8.65], [7.32, 10.73, 8.95], [2.7, 11.28, 3.4], [3.76, 7.93, 4.23], [10.49, 4.55, 1.79], [8.31, 1.49, 1.45], [9.16, 3.22, 4.99], [1.06, 3.01, 8.49], [7.32, 9.66, 13.14], [3.86, 8.94, 0.37], [8.72, 7.65, 10.24], [6.6, 4.5, 1.52], [2.48, 9.81, 7.32], [11.13, 1.45, 7.84]], "Se": [[11.14, 2.57, 3.32], [2.88, 7.5, 12.62], [5.48, 5.39, 10.36], [13.05, 11.33, 4.05], [9.19, 5.83, 3.84], [2.11, 6.01, 6.83], [6.96, 2.62, 3.35], [9.22, 1.97, 9.7], [13.66, 14.03, 9.75], [8.16, 10.67, 1.36], [4.98, 5.78, 4.99], [11.0, 6.04, 10.18], [11.21, 6.41, 4.92], [0.01, 5.27, 11.06], [6.84, 13.06, 3.59], [2.07, 9.24, 11.36], [4.45, 3.87, 0.22], [2.33, 7.17, 2.07], [3.83, 12.65, 5.5], [5.61, 1.82, 11.64], [14.22, 4.93, 6.98], [2.08, 4.4, 10.44], [14.09, 2.37, 4.27], [2.73, 1.49, 7.32], [12.71, 13.08, 12.68], [14.08, 2.28, 12.85], [10.91, 8.07, 1.56], [0.54, 1.77, 0.73], [6.05, 7.4, 14.04], [7.1, 14.19, 14.02], [12.01, 11.36, 0.09], [0.42, 3.95, 1.62], [13.24, 0.76, 5.77], [9.9, 10.03, 9.16], [9.55, 8.06, 12.92], [0.5, 11.95, 7.35], [12.25, 6.25, 0.94], [0.4, 12.89, 3.5], [11.11, 3.93, 6.86], [1.57, 10.46, 0.94], [2.65, 12.19, 10.8], [5.73, 14.09, 8.28], [11.79, 2.45, 13.2], [3.48, 13.52, 1.7], [10.45, 0.14, 1.84], [5.11, 3.16, 9.77], [1.61, 9.32, 4.91], [5.11, 0.1, 4.41], [7.19, 3.75, 6.85], [11.72, 8.48, 3.74], [8.3, 6.93, 7.55], [5.07, 8.76, 6.77], [9.3, 0.6, 5.99], [7.12, 13.1, 9.93], [11.64, 13.28, 8.81], [7.76, 5.18, 10.94], [3.81, 11.51, 8.88], [9.05, 11.81, 12.01], [1.91, 7.57, 8.64], [12.88, 8.42, 7.26], [5.07, 11.11, 13.34], [4.89, 9.88, 2.77], [2.4, 0.28, 10.69], [3.43, 4.08, 4.46], [2.08, 12.59, 0.05], [1.85, 1.36, 3.74], [12.58, 11.9, 6.37], [0.13, 9.96, 12.54], [13.17, 2.07, 9.7], [6.68, 10.42, 6.38], [3.51, 1.22, 12.52], [9.24, 9.75, 5.1], [12.87, 9.74, 10.68], [6.42, 8.92, 10.61], [11.03, 0.33, 12.28], [6.98, 7.02, 1.89], [8.7, 3.72, 0.04], [9.74, 11.95, 5.42]], "Sn": [[1.48, 13.99, 5.94], [5.93, 12.3, 1.22], [10.31, 8.42, 7.15], [7.61, 1.42, 7.76], [2.87, 4.7, 2.0], [13.31, 6.54, 9.02], [10.95, 10.1, 12.33], [9.4, 12.68, 0.23]]}}, "density": {"method": "The volume that VASP's r²SCAN+rVV10 gave after the learned potential's quench.", "known_error": "It was about 4% under the measured density in 32 chalcogenide glasses and films.", "g_per_cm3": 4.97}, "thermal_conductivity": {"method": "Calculated by the harmonic theory of Allen and Feldman, in r²SCAN+rVV10 without spin, by our plane-wave PAW DFT code. That relaxed the cell's atoms again at its volume, to 0.003 eV/Å, and found its force constants by perturbation theory, at 300 eV and Γ. They were interpolated to 4×4×4 wavevectors. The long-ranged forces of the Born charges are left out in this cell, where the filled and empty levels at that k-point, which may be a defect's, lie within 0.5 eV, and the levels there are smeared by 0.05 eV. A mode's diffusivity sums its couplings to the others by the heat flux, and we gave that sum's delta function a Gaussian's standard deviation of 0.37 meV, which is four spacings of the lower half of the modes. The modes have Bose–Einstein statistics, and the structure is frozen at every temperature. Anharmonicity, the long free paths of sound waves, any electrons' heat and a film's interfaces are left out.", "known_error": "It usually reads low, and it failed its check on changes. For about 35 chalcogenide glasses and films at room temperature, it gave a median of about 0.75 of the measured value, and 0.6 to 1.15 for eight in ten. Most bulk selenides read about 0.7, as did Ge₂Sb₂Te₅, the best-measured film, while one laboratory's films and two Te-rich glasses mostly read high. It followed the changes among bulk Ge–Ga–Se glasses, but among like tellurides it did worse than assuming none. Other temperatures are unchecked, and many such glasses soften or crystallise below 600 K.", "at_300_k_w_per_m_k": 0.157, "along_x_y_and_z_at_300_k_w_per_m_k": [0.15, 0.183, 0.136], "by_temperature_w_per_m_k": {"100 K": 0.143, "150 K": 0.151, "200 K": 0.154, "250 K": 0.156, "300 K": 0.157, "400 K": 0.158, "500 K": 0.158, "600 K": 0.158}}, "run_times": ["r²SCAN+rVV10 relaxation, perturbation theory and Allen–Feldman sums in our DFT code (100 atoms): 909 s on 16 vCPUs (AMD EPYC)."]}